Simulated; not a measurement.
{"step": "HCO* → CO* + H*", "face": "Al₃Sc(111)", "about": "Part of a network of reactions for the thermal atomic layer deposition of Al3Sc on itself. The slab was cut from the crystal at rev-vdW-DF2's lattice (a = 4.094 Å), and is 7.3 Å thick, with its lowest 50% of atoms held and Al and Sc outermost. In rev-vdW-DF2 it had the lowest surface energy of 9 endings of 5 low-index faces that aren't polar, each in its smallest cell, at chemical potentials midway between those of the film's equilibria with its two neighbouring solids. In rev-vdW-DF2's tests of this slab with Cl, CO and an adatom, a finer k-mesh than the energies' moved an energy of adsorption by up to 0.03 eV (2.3%), a wider cell (where the site was the same) by 0.04 eV (2.8%), and more held layers by 0.11 eV (7.6%), where the percentages are of those energies' mean size.", "method": "Plane-wave PAW DFT in our DFT code. rev-vdW-DF2 made the structures and vibrations, from starts that learned potentials proposed, and r²SCAN+rVV10, optB88-vdW and RPBE are single points on those structures. optB88-vdW is close kin to rev-vdW-DF2, so their agreement shows little, and RPBE has no dispersion, so it binds large fragments too weakly. A star marks what is adsorbed. Each fragment is alone in its cell on a clean face, where a film that grows is crowded and rough. Energies are electronic, with no zero-point energy unless they say so. The slab is Al48Sc16, with its lowest 32 atoms held, in a cell of 1.16 nm² by 22.5 Å, with a dipole correction. Its k-mesh is 2×2 shifted for structures and 3×3 shifted for energies, which are extrapolated from a Gaussian smearing of 0.2 eV. Each energy had a search for lower electronic states. rev-vdW-DF2's also tested for a magnet, and the other methods have spin only where it found one. Wavenumbers are with the slab held still, so by the reduced mass the stretch of a bond to one of its atoms is too low, by up to about half where that atom is much the lighter. Reactants and products are each at their lowest found, and apart, from runs that aren't among those timed here. Atoms count as bonded within 1.22 times the sum of their covalent radii plus 0.1 Å, and hollows of different stacking aren't told apart.", "search": "The learned potential PET-MAD began 18 scans and 40 guesses with the bonds half made, and refined the lowest, which it also tried at 24 other places. Another learned potential climbed from 32 copies of the lowest tops. DFT tried 2 of the lowest paths, and a lower one may exist. Moves between sites and conformers are taken to be faster than the step. One calculator jumped between all these structures, which is the likely cause of any warning on its trajectory's energy.", "known_errors": ["Against 15 barriers of small molecules on Ru, Rh, Ir and NiAl, derived from measurements (three are those of functionals that match molecular beams, one of them RPBE), the mean absolute error was 0.41 eV (46% of the mean size) in rev-vdW-DF2, 0.50 (55%) in r²SCAN+rVV10, 0.35 (39%) in optB88-vdW and 0.16 (18%) in RPBE. On average rev-vdW-DF2 put the 7 from the gas 0.56 eV (77%) too low, the 5 splittings on the surface 0.29 eV (31%) too low and the 3 recombinations 0.28 eV (22%) too high. In rev-vdW-DF2, 29 differences between them of over 0.2 eV (0.87 on average) were 58% off, and 86% had the right sign. So rev-vdW-DF2 missed our pass mark (0.2 eV and 25%, with differences under 50% off and 85% right in sign). RPBE met it. Trends between faces are barely tested. No measured case had a halogen, a precursor or a large ligand, or was on Mo or a silicide.", "A random 162 steps were searched again on PET-MAD alone, about three times as hard and from another seed. In rev-vdW-DF2 its top was over 0.1 eV lower (about 14% of a typical barrier) in 24, and that much higher in 11. Only 10 of the lower ones were converged saddles that lead to the products, and those were at most 0.5 eV lower.", "As a test of the program alone, VASP made r²SCAN+rVV10 single points on the same structures for 1099 steps of smaller fragments without spin. Its barriers differed from our DFT code's by a mean 0.004 eV (0.6% of their mean size), and by at most 0.03."], "outcome": "The top is a saddle that was converged on DFT's forces, with a negative curvature along its mode. DFT relaxations from its two sides gave the structures before and after it. Those could stop at 0.05 eV/Å, so either may be a shelf and no true minimum.", "top_above_the_reactants_eV": {"rev-vdW-DF2": 0.9, "r²SCAN+rVV10": 1.01, "optB88-vdW": 0.97, "RPBE": 0.64, "range": "0.37 eV, 42% of their mean size (0.11 eV without RPBE)"}, "reaction_energy_eV": {"rev-vdW-DF2": 0.2, "r²SCAN+rVV10": 0.29, "optB88-vdW": 0.21, "RPBE": -0.08, "range": "0.37 eV, 190% of their mean size (0.09 eV without RPBE)", "signs": "differ, but only by RPBE's"}, "rates": {"about": "By transition-state theory, at kT/h over the highest in free energy of the top and the two sides, with no tunnelling, diffusion or count of equivalent paths. Where two fragments meet, a constant is per site, and is to be multiplied by both coverages. The adsorbate's atoms vibrate harmonically on a rigid slab, with imaginary modes and those under 50 cm⁻¹ raised to that, which understates the entropy of what is loosely bound.", "°C": [200, 300, 400], "forward": {"rev-vdW-DF2_zero_point_change_to_the_top_eV": -0.15, "rev-vdW-DF2_prefactor_over_the_top_at_300_°C_per_s": "1.2e+14", "log10_rate_constant_per_s": {"rev-vdW-DF2": [6.0, 7.5, 8.6], "r²SCAN+rVV10": [4.8, 6.6, 7.8], "optB88-vdW": [5.2, 6.9, 8.0], "RPBE": [8.8, 9.8, 10.5], "range": [4.0, 3.2, 2.7], "range_without_RPBE": [1.2, 0.9, 0.8]}}, "backward": {"rev-vdW-DF2_zero_point_change_to_the_top_eV": -0.04, "rev-vdW-DF2_prefactor_over_the_top_at_300_°C_per_s": "4.8e+12", "log10_rate_constant_per_s": {"rev-vdW-DF2": [5.6, 6.9, 7.8], "r²SCAN+rVV10": [5.3, 6.6, 7.6], "optB88-vdW": [4.9, 6.3, 7.3], "RPBE": [5.4, 6.7, 7.6], "range": [0.7, 0.6, 0.5], "range_without_RPBE": [0.7, 0.6, 0.5]}}}, "in_rev-vdW-DF2": {"apart": {"HCO*": "C to 1 Al and 1 Sc; O to 1 Al and 1 Sc", "CO*": "C to 1 Sc", "H*": "H to 2 Al and 1 Sc"}, "along_the_path": {"before": {"eV_against_the_top_on_the_structures_mesh": -0.28, "parting_C1–H2_Å": 1.2, "bonded": "C to 2 Al and 1 Sc; H to 1 Sc"}, "top": {"eV_against_the_top_on_the_structures_mesh": 0.0, "parting_C1–H2_Å": 1.43, "bonded": "C to 1 Al and 1 Sc; H to 1 Sc"}, "after": {"eV_against_the_top_on_the_structures_mesh": -0.64, "parting_C1–H2_Å": 2.69, "bonded": "C to 1 Sc; H to 2 Al and 1 Sc"}}, "at_the_top": {"bonds_to_the_slab_Å": {"C1–Sc(s)": [2.17], "C1–Al(s)": [2.5], "H2–Sc(s)": [1.93]}, "own_bonds_Å": {"C1–O3": 1.19}, "bader_charge_e": -0.9, "bader_charges_e": {"C1": 0.44, "H2": -0.24, "O3": -1.1}, "work_function_eV": {"clean": 4.43, "with_it": 4.78}, "d_band_centre_of_the_bonded_atoms_when_clean_eV": 1.95, "largest_move_of_a_slab_atom_Å": 0.1, "wavenumbers_cm-1": "613i 57 76 308 338 464 575 1425 1763", "structure_Å": "C1 0.00 0.00 1.69; H2 1.40 -0.09 1.41; O3 -0.31 0.36 2.78; Sc(s) 0.64 -0.91 -0.17; Al(s) -0.76 1.58 -0.08"}}, "run_times": ["a search for a fragment's poses with the learned potential PET-MAD (67 atoms): 100 s on 16 vCPUs (Intel Xeon).", "a search for a step's saddles with the learned potential PET-MAD (67 atoms): 1,830 s on 16 vCPUs (Intel Xeon).", "rev-vdW-DF2 search for a saddle and its ends in our DFT code, with the learned potential PET-MAD choosing the steps, 2 runs (67 atoms): 311 to 516 s each on 16 vCPUs (AMD EPYC, Intel Xeon).", "rev-vdW-DF2 relaxation of a slab in our DFT code (64 atoms): 17 s on 16 vCPUs (AMD EPYC).", "rev-vdW-DF2 single point on a slab in our DFT code, with a search for lower electronic states, 3 runs (64 to 67 atoms): 12 to 218 s each on 16 vCPUs (AMD EPYC).", "r²SCAN+rVV10 single point on a slab in our DFT code, with a search for lower electronic states, 2 runs (64 to 67 atoms): 63 to 69 s each on 16 vCPUs (AMD EPYC).", "optB88-vdW single point on a slab in our DFT code, with a search for lower electronic states, 2 runs (64 to 67 atoms): 29 to 76 s each on 16 vCPUs (AMD EPYC, Intel Xeon).", "RPBE single point on a slab in our DFT code, with a search for lower electronic states, 2 runs (64 to 67 atoms): 17 to 25 s each on 16 vCPUs (AMD EPYC).", "searches for saddles and their ends with a learned potential, and not DFT (67 atoms): 24 s on one shared H100.", "rev-vdW-DF2 force constants of an adsorbate by finite differences in our DFT code (67 atoms): 437 s on 16 vCPUs (Intel Xeon)."]}